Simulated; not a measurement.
{"formula": "LiPbYF6", "space_group": "P-31c", "property": "refractive index and optical absorption", "method": {"name": "r²SCAN by independent particles, moved to HSE06's gap, without excitons, local fields, phonons or spin–orbit coupling", "program": "dft", "known_error": "In our tests on 54 crystals with direct gaps over 1.2 eV, it missed the refractive index measured below the gap by 3% on average, while Abbe numbers were about a quarter too high, and absorption near the edge was often only half the measured."}, "notes": ["If p, d or f levels of Pb form a band edge, spin–orbit coupling mixes them, which can shrink the spread between polarisations.", "The onsets share the error of HSE06's gap. In our tests on ten halides of Tl or Pb, HSE06 without spin–orbit coupling missed the measured gap by 0.3 eV on average, either way.", "In our tests on five halides of Tl or Pb, HSE06's gap with the coupling was 0.4 to 1.0 eV narrower than the measured one.", "The remaining notes are on the crystal's structure and ground state.", "The gap of a halide in r²SCAN is typically 25 to 35% too narrow, by our tests.", "With spin–orbit coupling a gap in r²SCAN is usually too narrow, so it needn't be nearer the real one than the gap without."], "caution": "Some of these results are doubtful; see the notes after them.", "values": {"refractive_index_at_long_wavelengths": 1.57, "electronic_permittivity": 2.45, "refractive_index_at_589_nm": 1.58, "birefringence_at_long_wavelengths": 0.006, "birefringence_at_589_nm": 0.006, "abbe_number": 51, "onset_of_direct_absorption_at_1_per_μm_eV": 6.85, "onset_above_band_gap_eV": 0.06, "onset_of_direct_absorption_at_10_per_μm_eV": 7.02, "direct_absorption_at_589_nm_per_μm": 0, "efficiency_of_an_ideal_solar_cell_0.5_μm_thick_by_direct_absorption_percent": 0.0}, "structure": {"cell": {"a": 5.517, "c": 10.565}, "sites": [["Li", "2c", "1/3", "2/3", 0.25], ["Pb", "2b", 0, 0, 0], ["Y", "2d", "2/3", "1/3", 0.25], ["F", "12i", 0.0161, 0.3664, 0.1411]], "relaxed_in": "r²SCAN", "starting_structure": "a calculated one from the Alexandria database"}, "ground_state": {"method": "r²SCAN", "program": "dft", "energy_above_hull_meV_per_atom": 116, "magnetic_order": "none"}, "notes_on_the_results": {"notes": ["Every transition is moved up by 0.93 eV, which makes the least direct gap 6.82 eV, as in HSE06. The band gap in HSE06 is 6.79 eV, and without phonons nothing is absorbed between the two.", "The transition across r²SCAN's least direct gap, at Γ, is allowed: its Kane energy 2|p|²/m is 2.27 eV, as a mean over polarisations (0.00 across c and 6.8 along c).", "Some polarisation reaches 1 per μm at 6.82 eV, and at 6.96 eV all of them do, a spread of 0.14 eV. By axis, it is first reached at 6.96 eV across c and 6.82 eV along c.", "Up to 14 eV, the mean ε₂, smoothed by 0.1 eV, has 6 peaks, of which the lowest in energy and the most prominent are 2.4 at 7.6 eV, 3.3 at 8.1 eV, 2.8 at 9.2 eV and 2.7 at 9.8 eV.", "Spin–orbit coupling, which is left out, narrows the least direct gap by 0.63 eV, and may move the onsets by as much."]}, "run_times": {"this_property": ["HSE06 single point with band energies (18 atoms, 32 k-points, bands at 1 k-point): 24 s on 16 vCPUs (Intel Xeon).", "r²SCAN single point with independent-particle optics (18 atoms, 75 k-points, 142 bands, k·p interpolation between the k-points): 86 s on 4 vCPUs (Intel Xeon).", "r²SCAN single point with independent-particle optics (18 atoms, 75 k-points, 1 k-point for the optics, 50 empty bands): 16 s on 4 vCPUs (Intel Xeon).", "Together these used 13 vCPU-minutes."]}}